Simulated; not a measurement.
{"material": "amorphous SiO₂/largely crystalline HfO₂ with an oxide layer of 50% Mg and 50% W", "family": "dipole layers between amorphous silica and largely crystalline hafnia", "design": {"dopant": "Mg", "codopant": "W", "share": 50}, "added_cations_1e14_per_cm2": {"Mg": 3.63, "W": 3.63}, "method": "Learned potentials made this structure. NEP89 quenched the two films, and PET-MAD relaxed them, and then, with every mass set to 25 u, melted the middle of the stack at 5000 K, held it at 3200 K for 4.5 ps, cooled it to 1400 K in 9 ps and then to 100 K, and relaxed it. r²SCAN at 500 eV (PAW, Γ point, dipole correction) then relaxed it for up to 12 steps, towards 0.12 eV/Å. Atoms tagged 0 stayed where the potentials put them, and those tagged 2 moved as one body. The undoped stacks' and crystalline oxides' values were calculated beforehand in the DFT code, with the same PAW files. A threshold shift is the vacuum step of a blank, which is the same stack with a layer of HfO₂, less this stack's.", "check_against_measurements": "This method missed its check: for six elements, differences between mean shifts were 0.32 V off, where 0.25 was allowed and predicting no change gives 0.44. That supports a large change's direction, and not its size. The other quantities are unchecked. No measured shift was compared for W.", "limits": "There is no silicon channel, gate metal or fixed charge, and the layer was put at the interface by hand. The potentials have no explicit long-range electrostatics. PET-MAD's energies favour large dipoles more than r²SCAN's do, so it probably exaggerates differences between layers. The slab's free faces can set its gap. The melt's height is fixed by an assumed volume for each oxide, which the added thickness mostly repeats.", "note": "This is one small glass. Its step scatters from glass to glass by 0.6 to 1.2 V, depending on the layer, so only the mean of many is a prediction. A state's shares are as the DFT code divides it among the atoms, and another division would give other shares.", "zero_of_the_shifts": "The blank only adds HfO₂ to HfO₂, which should shift nothing, yet its vacuum step lies 0.26 ± 0.05 V from that of the stack with no layer, for an unknown cause. So the zero of these shifts is unsure by about that much, and those from the blank were mostly more negative than the measured ones. This layer's mean shift is negative from the blank and positive from the stack with no layer, so the calculation doesn't show which way it moves a threshold.", "threshold_shift_of_all_cells_V": {"mean": -0.218, "standard_error": 0.084, "cells": 128, "mean_from_the_stack_with_no_layer": 0.047}, "r2SCAN": {"vacuum_step_hafnia_less_silica_eV": -0.008, "slab_gap_eV": 3.026, "highest_filled_state_shares": {"O": 0.94, "Si": 0.0, "Hf": 0.06, "W": 0.0, "Mg": 0.0}, "lowest_empty_state_shares": {"O": 0.39, "Si": 0.02, "Hf": 0.01, "W": 0.56, "Mg": 0.02}, "threshold_shift_V": -1.046, "largest_force_left_eV_per_angstrom": 0.119, "dopants": {"Mg": {"effective_coordination_number": 4.55, "oxygen_bond_angstrom": 2.037, "share_of_its_oxygens_on_Si": 0.53, "share_of_its_oxygens_on_Hf": 0.29}, "W": {"effective_coordination_number": 4.2, "oxygen_bond_angstrom": 1.814, "share_of_its_oxygens_on_Si": 0.11, "share_of_its_oxygens_on_Hf": 0.44}}, "Si_O_Si_bridges": 46, "oxygens_on_one_Si": 5, "O_O_bonds": 0}, "structure_from_the_learned_potentials": {"cell_angstrom": [10.5, 10.5, 29.0], "elements": "O Si O O O Si Si Si Si O O Si O O Si O O Si O O O Si O O O O O Si Si Si O O O O O Si O Si O Si O O O Si Si O O O Si Si O O Si O Si O O O O O O Si O O Si O O O O O O Si Hf O O Hf O Hf O Hf O O Hf O Hf O O O O O Hf Hf Hf O O Hf O O O Hf O Hf O Hf O O O O Hf Hf Hf Hf O Hf O O O Hf O O O O O Hf O Hf O O O O Hf O O O O Hf O O O O O Hf O O O O O W O O W Mg O O W O O Mg O O O O W O Mg O O Mg", "tags": "000101101000011110101101111000110100010111000001100111101000011001010111222211211122221111112221221122221111221112222112212122111112211121222211111111111111111111111111", "positions_angstrom": [[9.705, 2.914, 5.11], [5.353, 4.503, 6.52], [2.316, 9.972, 5.634], [6.243, 3.584, 10.376], [0.91, 6.389, 7.45], [9.201, 6.274, 11.694], [6.824, 9.714, 10.746], [0.956, 6.766, 5.851], [1.546, 7.18, 11.464], [6.154, 0.969, 7.716], [7.594, 1.298, 5.548], [10.492, 2.656, 8.26], [0.578, 3.699, 7.164], [7.664, 8.685, 9.837], [4.952, 2.674, 10.819], [1.506, 7.28, 9.861], [2.086, 10.083, 10.062], [9.18, 1.547, 5.886], [5.508, 10.088, 9.873], [6.654, 5.392, 6.141], [1.284, 3.428, 11.436], [2.12, 10.042, 11.679], [1.204, 1.643, 8.638], [0.605, 10.212, 12.259], [8.978, 0.088, 13.195], [5.486, 1.834, 12.096], [9.577, 4.728, 11.897], [7.882, 5.614, 7.147], [3.874, 9.891, 6.171], [2.011, 6.292, 8.636], [0.019, 7.246, 12.14], [6.4, 6.244, 9.803], [5.508, 2.968, 6.003], [2.329, 5.827, 11.886], [10.183, 0.298, 5.537], [0.75, 9.684, 6.1], [4.953, 0.424, 5.468], [7.712, 7.162, 9.4], [9.308, 1.839, 7.485], [2.441, 4.447, 10.977], [10.054, 0.141, 10.06], [3.834, 3.749, 11.254], [0.666, 5.363, 5.028], [6.073, 1.426, 6.15], [3.725, 6.947, 6.333], [9.153, 5.271, 6.302], [5.13, 4.514, 8.142], [2.24, 4.881, 9.413], [10.191, 3.419, 11.169], [10.303, 4.247, 5.843], [4.221, 5.457, 5.876], [9.937, 3.402, 9.579], [0.876, 0.098, 9.093], [7.809, 0.456, 11.109], [6.321, 4.706, 9.232], [3.804, 10.355, 7.735], [9.54, 2.112, 11.849], [2.442, 7.147, 5.397], [4.506, 8.368, 6.096], [0.769, 9.697, 7.733], [0.193, 8.203, 5.634], [6.988, 7.856, 13.277], [5.698, 7.446, 14.115], [7.91, 7.113, 7.797], [4.909, 0.551, 8.685], [2.444, 8.407, 12.136], [7.689, 4.542, 8.368], [4.391, 1.84, 9.539], [3.37, 6.848, 7.93], [6.417, 8.909, 12.114], [9.022, 6.518, 10.115], [9.534, 0.448, 11.648], [0.875, 6.489, 23.534], [0.867, 2.487, 21.966], [0.875, 5.012, 22.15], [4.373, 1.235, 23.546], [9.613, 1.104, 20.108], [2.638, 10.21, 18.684], [2.625, 5.339, 23.966], [0.821, 2.223, 19.824], [2.746, 6.356, 19.614], [6.316, 9.497, 16.445], [6.123, 3.898, 22.44], [6.125, 0.087, 23.972], [0.872, 1.232, 23.546], [7.871, 10.266, 22.151], [7.579, 0.682, 18.709], [2.597, 3.706, 20.252], [2.594, 1.209, 20.088], [3.172, 7.41, 15.486], [7.872, 10.141, 15.409], [4.266, 2.457, 19.776], [7.874, 6.488, 23.536], [4.37, 7.736, 21.958], [0.873, 10.267, 22.144], [9.478, 4.719, 18.237], [2.622, 2.529, 23.92], [7.868, 2.489, 21.96], [8.552, 1.58, 15.793], [9.524, 10.073, 18.654], [6.126, 7.778, 23.914], [7.873, 1.237, 23.544], [4.374, 10.263, 22.157], [2.623, 3.897, 22.444], [9.55, 3.666, 20.226], [4.553, 0.721, 18.633], [0.846, 3.65, 18.294], [3.233, 0.523, 12.246], [6.123, 9.15, 22.442], [9.622, 9.153, 22.43], [6.107, 9.833, 18.481], [2.487, 4.761, 18.31], [9.801, 8.807, 20.292], [4.374, 6.483, 23.541], [2.617, 7.781, 23.911], [9.616, 2.533, 23.922], [7.869, 7.738, 21.951], [0.965, 7.491, 19.862], [2.641, 8.915, 20.274], [9.624, 5.344, 23.964], [4.373, 5.012, 22.151], [8.282, 3.14, 17.993], [9.624, 7.784, 23.901], [4.507, 7.452, 19.912], [4.37, 2.485, 21.961], [2.622, 9.149, 22.436], [1.387, 6.412, 17.358], [9.253, 4.495, 16.103], [9.98, 6.208, 19.694], [6.1, 6.392, 20.06], [7.969, 7.093, 19.77], [9.625, 0.089, 23.962], [6.124, 5.337, 23.964], [0.906, 8.684, 18.24], [5.847, 9.068, 20.343], [7.966, 2.339, 19.811], [2.619, 0.087, 23.965], [5.195, 6.023, 16.761], [7.873, 5.016, 22.149], [0.876, 7.738, 21.947], [6.12, 2.53, 23.915], [9.622, 3.9, 22.445], [6.131, 3.12, 20.275], [0.856, 0.703, 18.397], [8.141, 8.459, 14.258], [0.571, 8.181, 15.086], [4.124, 9.693, 14.273], [4.677, 4.501, 16.042], [4.453, 8.481, 18.155], [4.797, 4.759, 14.351], [4.6, 0.787, 13.668], [7.49, 1.762, 12.801], [7.881, 6.708, 12.485], [9.272, 9.786, 16.673], [7.981, 3.253, 15.78], [3.943, 1.932, 14.747], [6.39, 0.702, 14.147], [5.104, 7.914, 16.186], [2.485, 9.644, 16.654], [7.742, 3.353, 14.024], [7.844, 8.657, 18.628], [4.193, 3.688, 18.2], [1.713, 8.009, 16.412], [7.957, 5.898, 18.219], [3.847, 7.836, 13.671], [2.878, 4.5, 16.276], [6.208, 3.354, 16.306], [10.054, 8.95, 13.616]]}, "structure_after_r2SCAN": {"cell_angstrom": [10.5, 10.5, 29.0], "elements": "O Si O O O Si Si Si Si O O Si O O Si O O Si O O O Si O O O O O Si Si Si O O O O O Si O Si O Si O O O Si Si O O O Si Si O O Si O Si O O O O O O Si O O Si O O O O O O Si Hf O O Hf O Hf O Hf O O Hf O Hf O O O O O Hf Hf Hf O O Hf O O O Hf O Hf O Hf O O O O Hf Hf Hf Hf O Hf O O O Hf O O O O O Hf O Hf O O O O Hf O O O O Hf O O O O O Hf O O O O O W O O W Mg O O W O O Mg O O O O W O Mg O O Mg", "tags": "000101101000011110101101111000110100010111000001100111101000011001010111222211211122221111112221221122221111221112222112212122111112211121222211111111111111111111111111", "positions_angstrom": [[9.705, 2.914, 5.11], [5.353, 4.503, 6.52], [2.316, 9.972, 5.634], [6.256, 3.546, 10.348], [0.91, 6.389, 7.45], [9.21, 6.221, 11.634], [6.817, 9.689, 10.7], [0.956, 6.766, 5.851], [1.508, 7.18, 11.434], [6.154, 0.969, 7.716], [7.594, 1.298, 5.548], [10.492, 2.656, 8.26], [0.578, 3.699, 7.164], [7.684, 8.672, 9.806], [4.928, 2.688, 10.782], [1.505, 7.294, 9.834], [2.077, 10.086, 10.05], [9.18, 1.547, 5.886], [5.489, 10.065, 9.849], [6.654, 5.392, 6.141], [1.319, 3.366, 11.392], [2.079, 10.039, 11.666], [1.204, 1.643, 8.638], [0.558, 10.18, 12.224], [8.91, 0.011, 13.11], [5.402, 1.808, 12.04], [9.642, 4.701, 11.868], [7.882, 5.614, 7.147], [3.874, 9.891, 6.171], [2.011, 6.292, 8.636], [-0.02, 7.241, 12.068], [6.404, 6.235, 9.796], [5.508, 2.968, 6.003], [2.282, 5.821, 11.855], [10.183, 0.298, 5.537], [0.75, 9.684, 6.1], [4.953, 0.424, 5.468], [7.726, 7.142, 9.396], [9.308, 1.839, 7.485], [2.427, 4.442, 10.955], [10.03, 0.109, 10.019], [3.857, 3.814, 11.18], [0.666, 5.363, 5.028], [6.073, 1.426, 6.15], [3.725, 6.947, 6.333], [9.153, 5.271, 6.302], [5.13, 4.514, 8.142], [2.207, 4.873, 9.39], [10.22, 3.374, 11.163], [10.303, 4.247, 5.843], [4.221, 5.457, 5.876], [9.935, 3.398, 9.572], [0.868, 0.098, 9.086], [7.778, 0.453, 11.037], [6.325, 4.696, 9.233], [3.804, 10.355, 7.735], [9.564, 2.064, 11.814], [2.442, 7.147, 5.397], [4.506, 8.368, 6.096], [0.769, 9.697, 7.733], [0.193, 8.203, 5.634], [6.972, 7.742, 13.139], [5.676, 7.276, 13.931], [7.91, 7.113, 7.797], [4.909, 0.551, 8.685], [2.413, 8.406, 12.09], [7.689, 4.542, 8.368], [4.369, 1.844, 9.506], [3.37, 6.848, 7.93], [6.395, 8.849, 12.03], [9.049, 6.47, 10.05], [9.514, 0.413, 11.606], [0.915, 6.23, 23.133], [0.907, 2.227, 21.564], [0.915, 4.753, 21.749], [4.413, 0.976, 23.145], [9.625, 0.876, 19.684], [2.688, 9.987, 18.319], [2.665, 5.079, 23.565], [0.854, 1.988, 19.436], [2.816, 6.105, 19.253], [6.334, 9.287, 16.109], [6.163, 3.639, 22.039], [6.165, -0.173, 23.571], [0.912, 0.972, 23.144], [7.911, 10.006, 21.75], [7.602, 0.525, 18.223], [2.636, 3.458, 19.856], [2.631, 0.966, 19.721], [3.205, 7.162, 15.26], [7.878, 10.09, 15.159], [4.301, 2.211, 19.388], [7.914, 6.228, 23.135], [4.41, 7.476, 21.557], [0.913, 10.008, 21.743], [9.572, 4.589, 17.883], [2.662, 2.269, 23.519], [7.908, 2.229, 21.559], [8.646, 1.515, 15.449], [9.583, 9.859, 18.262], [6.166, 7.518, 23.512], [7.912, 0.977, 23.143], [4.414, 10.004, 21.756], [2.663, 3.637, 22.043], [9.595, 3.431, 19.84], [4.59, 0.49, 18.266], [0.878, 3.415, 17.92], [3.142, 0.562, 12.242], [6.163, 8.89, 22.04], [9.662, 8.893, 22.029], [6.15, 9.639, 18.112], [2.512, 4.513, 17.947], [9.837, 8.574, 19.891], [4.414, 6.223, 23.14], [2.657, 7.521, 23.51], [9.656, 2.273, 23.521], [7.909, 7.478, 21.55], [1.018, 7.226, 19.473], [2.67, 8.668, 19.878], [9.664, 5.084, 23.563], [4.412, 4.752, 21.75], [8.31, 3.05, 17.625], [9.664, 7.524, 23.5], [4.564, 7.197, 19.523], [4.41, 2.225, 21.56], [2.662, 8.89, 22.035], [1.303, 6.173, 17.149], [9.354, 4.388, 15.767], [9.987, 5.984, 19.419], [6.167, 6.158, 19.617], [8.024, 6.934, 19.375], [9.664, -0.171, 23.561], [6.164, 5.077, 23.563], [0.917, 8.467, 17.884], [5.919, 8.813, 19.946], [8.001, 2.147, 19.394], [2.659, -0.173, 23.564], [5.19, 5.719, 16.462], [7.913, 4.756, 21.748], [0.916, 7.478, 21.546], [6.16, 2.27, 23.514], [9.661, 3.641, 22.044], [6.16, 2.888, 19.869], [0.913, 0.486, 18.021], [8.133, 8.344, 14.081], [0.594, 7.851, 14.793], [4.146, 9.612, 14.113], [4.655, 4.214, 15.706], [4.477, 8.262, 17.788], [4.807, 4.482, 14.017], [4.559, 0.752, 13.623], [7.41, 1.75, 12.658], [7.827, 6.591, 12.334], [9.403, 9.656, 16.236], [8.041, 3.174, 15.498], [3.942, 1.837, 14.805], [6.357, 0.685, 14.013], [5.185, 7.615, 15.945], [2.44, 9.413, 16.288], [7.744, 3.349, 13.748], [7.91, 8.501, 18.214], [4.185, 3.382, 17.77], [1.717, 7.755, 16.132], [8.075, 5.803, 17.781], [3.852, 7.753, 13.504], [2.845, 4.311, 15.916], [6.254, 3.157, 15.998], [10.037, 8.91, 13.6]]}, "run_times": ["melt and quench of 2 cells with the learned potential PET-MAD, 64 runs (168 atoms): 2,163 to 6,279 s each on 4 vCPUs (AMD EPYC, Intel Xeon).", "r²SCAN relaxation, 128 runs (168 atoms): 108 to 1,215 s each on 16 vCPUs (AMD EPYC, Intel Xeon).", "HSE06 single point, 4 runs (168 atoms): 489 to 774 s each on 16 vCPUs (AMD EPYC)."]}